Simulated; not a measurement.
{"formula": "TlHgIF2", "space_group": "P2_1/m", "property": "refractive index and optical absorption", "method": {"name": "r²SCAN+rVV10 by independent particles, moved to HSE06's gap, without excitons, local fields, phonons or spin–orbit coupling", "program": "dft", "known_error": "In our tests on 54 crystals with direct gaps over 1.2 eV, it missed the refractive index measured below the gap by 3% on average, while Abbe numbers were about a quarter too high, and absorption near the edge was often only half the measured."}, "notes": ["Local fields would lower the index and the absorption most for light polarised perpendicular to its layers. In our tests on four layered semiconductors, that index less the one within the layers was 0.2 to 0.6 too high, so a large birefringence may be half the real one, and a small one many times too small or of the wrong sign. If p, d or f levels of Tl, Hg and I form a band edge, spin–orbit coupling mixes them, which can shrink the spread between polarisations.", "The onsets share the error of HSE06's gap. In our tests on 150 semiconductors to which it gave 1 to 4 eV, HSE06 missed the measured gap by 0.3 eV on average, and was up to about 1 eV too narrow in ionic ones.", "In our tests on five halides of Tl or Pb, HSE06's gap with the coupling was 0.4 to 1.0 eV narrower than the measured one.", "Coordinates of k are in the reciprocal axes of the conventional cell.", "The remaining notes are on the crystal's structure and ground state.", "Without spin–orbit coupling, the gap in r²SCAN+rVV10 of a halide of Tl or Pb is typically about 10% too narrow.", "With spin–orbit coupling a gap in r²SCAN+rVV10 is usually too narrow, so it needn't be nearer the real one than the gap without."], "caution": "Some of these results are doubtful; see the notes after them.", "values": {"refractive_index_at_long_wavelengths": 2.15, "electronic_permittivity": 4.61, "refractive_index_at_589_nm": 2.3, "refractive_index_at_589_nm_by_polarisation": {"along b": 2.15, "at 42° from a": 2.22, "at 30° from c": 2.51}, "birefringence_at_long_wavelengths": 0.272, "birefringence_at_589_nm": 0.359, "abbe_number": null, "onset_of_direct_absorption_at_1_per_μm_eV": 2.61, "onset_above_band_gap_eV": 0.39, "onset_of_direct_absorption_at_10_per_μm_eV": 3.19, "direct_absorption_at_589_nm_per_μm": 0, "efficiency_of_an_ideal_solar_cell_0.5_μm_thick_by_direct_absorption_percent": 8.5}, "structure": {"cell": {"a": 6.643, "b": 4.302, "c": 8.739, "beta": 101.98}, "sites": [["Tl", "2e", 0.1992, 0.25, 0.4163], ["Hg", "2e", 0.1904, 0.25, 0.9208], ["I", "2e", 0.5341, 0.25, 0.8052], ["F", "2e", 1.0002, 0.25, 0.1011], ["F", "2e", 1.0037, 0.25, 0.6538]], "relaxed_in": "r²SCAN+rVV10", "starting_structure": "a calculated one from the Alexandria database"}, "ground_state": {"method": "r²SCAN+rVV10", "program": "dft", "energy_above_hull_meV_per_atom": 38, "magnetic_order": "none"}, "notes_on_the_results": {"notes": ["Every transition is moved up by 0.62 eV, which makes the least direct gap 2.61 eV, as in HSE06. The band gap in HSE06 is 2.22 eV, and without phonons nothing is absorbed between the two.", "The transition across r²SCAN+rVV10's least direct gap, at the zone-boundary point k = (0, 0, 0.5), is allowed: its Kane energy 2|p|²/m is 1.72 eV, as a mean over polarisations.", "Some polarisation reaches 1 per μm at 2.61 eV, and at 2.89 eV all of them do, a spread of 0.28 eV. The first polarisation lies nearly perpendicular to the ab plane and the last nearly perpendicular to the bc plane, 77° apart.", "Up to 10 eV, the mean ε₂, smoothed by 0.1 eV, has peaks of 2.4 at 3.4 eV, 5.9 at 6.4 eV and 5.8 at 7.4 eV.", "The mean index rises by 0.2148 from 656 to 486 nm, for an Abbe number of 6.0, which doesn't count, since the crystal absorbs at or near those wavelengths.", "Sunlight (AM1.5G) offers 10.2 mA/cm² above the band gap of 2.22 eV, of which a film 500 nm thick on a mirror, with no reflection at its front, absorbs 4.9 by direct transitions. With only the radiative loss of a perfect absorber with that gap, a film's efficiency would be 8.5%. With so indirect a gap a real film also absorbs with a phonon's help, as silicon does, and could be far more efficient.", "Spin–orbit coupling, which is left out, narrows the least direct gap by 0.23 eV, and may move the onsets by as much."]}, "run_times": {"this_property": ["HSE06 single point with band energies (10 atoms, 50 k-points, bands at 7 k-points): 24 s on 16 vCPUs (Intel Xeon).", "r²SCAN+rVV10 single point with independent-particle optics (10 atoms, 80 k-points, 110 bands, k·p interpolation between the k-points): 1.8 min on 4 vCPUs (Intel Xeon).", "r²SCAN+rVV10 single point with independent-particle optics (10 atoms, 80 k-points, 1 k-point for the optics, 18 empty bands): 56 s on 4 vCPUs (Intel Xeon).", "Together these used 17 vCPU-minutes."]}}